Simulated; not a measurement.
{"formula": "TaClF8", "space_group": "Pcca", "property": "band gap", "method": {"name": "HSE06, without phonons or spin–orbit coupling, but for the values that name the coupling", "program": "dft", "known_error": "In our tests on crystals of molecules or rare-gas atoms, HSE06's gap was 2 to 4.6 eV narrower than our G₀W₀'s and 3.8 narrower than one measured band gap, though 0.3 above one edge of absorption."}, "notes": ["The change that spin–orbit coupling makes to the gap is from HSE06 made self-consistent with it.", "Coordinates of k are in the reciprocal axes of the conventional cell."], "structure": {"cell": {"a": 9.674, "b": 5.757, "c": 10.347}, "sites": [["Ta", "4c", 0, 0.3976, 0.25], ["Cl", "4d", 0.25, 0, 0.0326], ["F", "8f", 0.1016, 0.3718, 0.4051], ["F", "8f", 0.1204, 0.3791, 0.6847], ["F", "8f", 0.116, 0.144, 0.1804], ["F", "8f", 0.1475, 0.1118, 0.9283]], "relaxed_in": "r²SCAN+rVV10", "starting_structure": "a measured one from the Crystallography Open Database"}, "values": {"band_gap_eV": 5.61, "gap_type": "direct", "valence_top_at": "zone-boundary point k = (0, 0.5, 0)", "conduction_bottom_at": "zone-boundary point k = (0, 0.5, 0)", "least_direct_gap_eV": 5.61, "band_gap_with_spin_orbit_eV": 5.61, "least_direct_gap_with_spin_orbit_eV": 5.61}, "ground_state": {"method": "r²SCAN+rVV10", "program": "dft", "energy_above_hull_meV_per_atom": 0, "band_gap_eV": 4.0, "band_gap_with_spin_orbit_eV": 4.0, "magnetic_order": "none"}, "notes_on_the_results": {"notes": ["The remaining notes are on the crystal's structure and ground state.", "Its volume ends 7% smaller than in the measured structure from which it began. The calculation leaves out thermal and zero-point expansion."]}, "run_times": {"this_property": ["HSE06 single point with band energies, 2 runs (40 atoms): 30 s (8 k-points, bands at 4 k-points) and 32 s (12 k-points, bands at 1 k-point) on 16 vCPUs (Intel Xeon).", "HSE06+SOC single point with band energies (40 atoms, 12 k-points, bands at 1 k-point): 2.9 min on 32 vCPUs (Intel Xeon).", "Together these used 1.8 vCPU-hours."]}}